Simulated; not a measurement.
{"formula": "LaNiZr2N4", "space_group": "Cmcm", "property": "Bader charges", "method": {"name": "r²SCAN, with Bader's analysis of the density", "program": "our DFT code", "known_error": "In our tests on over 100 crystals, our DFT code's and VASP's mean charges of an element differed by 0.01 e in the median, and by about 0.3 e at most, in perchlorates, where our DFT code's match a calculation with all the electrons."}, "notes": ["Sites are numbered by element in the order of the structure's list, and are given only where an element's atoms differ by 0.05 e or more.", "A Bader charge is not an oxidation state: in a salt it's usually smaller, and in an alloy it also counts how the atoms share the space.", "Our own script averages the atoms' charges, and gives any maximum of the density on a bond between two like atoms of a non-metal or metalloid to those atoms.", "Electrons between the atoms, as in an electride, count as an atom's unless the density has a maximum there.", "The remaining notes are on the crystal's structure and ground state.", "r²SCAN can give a metal moments that are too large, or that the real one lacks, and can choose the wrong order."], "caution": "The crystal's structure or ground state is in some doubt; see the notes after the results.", "values": {"mean_charges_e": {"La": 1.82, "Ni": 0.51, "Zr": 2.26, "N": -1.71}, "charges_of_unlike_sites_e": {"N1": -1.82, "N2": -1.6, "N3": -1.71}, "mean_basin_volumes_Å3": {"La": 17.9, "Ni": 9.9, "Zr": 11.0, "N": 13.1}}, "structure": {"cell": {"a": 3.292, "b": 11.095, "c": 11.168}, "sites": [["La", "4c", 0, 0.1025, 0.25], ["Ni", "4c", 0, 0.8392, 0.25], ["Zr", "8f", 0, 0.3661, 0.0552], ["N", "4a", 0, 0, 0], ["N", "4c", 0, 0.4373, 0.25], ["N", "8f", 0, 0.2651, 0.6095]], "relaxed_in": "r²SCAN", "starting_structure": "a calculated one from the Alexandria database"}, "ground_state": {"method": "r²SCAN", "program": "our DFT code", "energy_above_hull_meV_per_atom": 0, "magnetic_order": "ferromagnetic", "kind_of_order_is_decided_in_this_method": false}, "notes_on_the_results": {"notes": ["The remaining notes are on the crystal's structure and ground state.", "The magnetic order is undecided, since the lowest states are too close to rank with confidence."]}, "run_times": {"this_property": ["Our DFT code, r²SCAN single point with Bader charges (16 atoms, 768 k-points, spin-polarised): 90 s on 16 vCPUs (AMD EPYC)."]}}